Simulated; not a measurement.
{"series": "Ta(Cp)* → Ta(cyclo[CCHCHCHCH])* + H* (Cp is cyclopentadienyl, C5H5), on the clean faces of conductors", "what_changes": "the face", "about": "These values are gathered from the members' own records, and the series may have further members that aren't given here. A pair of members is compared in the methods that have both. The methods disagree on it if two put it in opposite orders, each by more than any stated margin, and it's otherwise too close to tell if one is within that margin. Signs are counted likewise. A percentage is null where the mean size is within the margin. Agreement between methods doesn't show that they're right.", "quantities": [{"quantity": "the reaction's energy, in eV", "methods_and_checks": ["Plane-wave PAW DFT. rev-vdW-DF2 made the structures and vibrations, from starts that learned potentials proposed, and r²SCAN+rVV10, optB88-vdW and RPBE are single points on those structures. optB88-vdW is close kin to rev-vdW-DF2, so their agreement shows little, and RPBE has no dispersion, so it binds large fragments too weakly. A star marks what is adsorbed. Each fragment is alone in its cell on a clean face, where a film that grows is crowded and rough. Energies are electronic, with no zero-point energy unless they say so. Against 9 binding energies of H, O and small molecules on Ru, Rh and Ir, derived from measurements, the mean absolute error was 0.33 eV (29% of the mean size) in rev-vdW-DF2, 0.49 (43%) in r²SCAN+rVV10, 0.33 (29%) in optB88-vdW and 0.29 (25%) in RPBE. In rev-vdW-DF2, all of them were too strong. RPBE's error is mostly that of NH₃ and two alkanes, which it binds too weakly or not at all. In rev-vdW-DF2, 7 differences between them of over 0.2 eV (0.61 on average) were 25% off, and 100% had the right sign. So rev-vdW-DF2 missed our pass mark (0.2 eV and 25%, with differences under 50% off and 85% right in sign). Trends between faces are barely tested. No measured case had a halogen, a precursor or a large ligand, or was on Mo or a compound. In all 26 whole reactions that were checked against tabulated enthalpies (of metal halides, carbonyls and RuO₄), all four methods put the way from the gaseous precursor to the film too far uphill, by a mean 1.6 to 1.9 eV a molecule (47% to 57% of the mean size). Their spread doesn't show this error, and how it's shared among the steps is unknown."], "members": [{"member": "Al₃Ta(110)", "rev-vdW-DF2": 0.81, "r²SCAN+rVV10": 0.97, "optB88-vdW": 0.79, "RPBE": 1.0}, {"member": "TaSi₂(10-12)", "rev-vdW-DF2": 0.22, "r²SCAN+rVV10": 0.19, "optB88-vdW": 0.26, "RPBE": 0.42}, {"member": "ε-TaN(10-11)", "rev-vdW-DF2": -0.44, "r²SCAN+rVV10": -0.5, "optB88-vdW": -0.4, "RPBE": -0.2}], "agreement": {"margin": 0.05, "all methods but RPBE": {"on_each_member's_sign": {"agree": 3, "disagree": 0}, "on_each_pair's_order": {"agree": 3, "disagree": 0}}, "all methods": {"on_each_member's_sign": {"agree": 3, "disagree": 0}, "on_each_pair's_order": {"agree": 3, "disagree": 0}}, "r²SCAN+rVV10 against rev-vdW-DF2": {"on_each_member's_sign": {"agree": 3, "disagree": 0}, "on_each_pair's_order": {"agree": 3, "disagree": 0}, "mean_difference": 0.0233, "mean_absolute_difference_as_percent_of_the_mean_size": 17.0, "mean_absolute_difference_in_changes_between_members_as_percent_of_their_mean_size": 17.6}, "optB88-vdW against rev-vdW-DF2": {"on_each_member's_sign": {"agree": 3, "disagree": 0}, "on_each_pair's_order": {"agree": 3, "disagree": 0}, "mean_difference": 0.02, "mean_absolute_difference_as_percent_of_the_mean_size": 6.8, "mean_absolute_difference_in_changes_between_members_as_percent_of_their_mean_size": 4.8}, "RPBE against rev-vdW-DF2": {"on_each_member's_sign": {"agree": 3, "disagree": 0}, "on_each_pair's_order": {"agree": 3, "disagree": 0}, "mean_difference": 0.21, "mean_absolute_difference_as_percent_of_the_mean_size": 42.9, "mean_absolute_difference_in_changes_between_members_as_percent_of_their_mean_size": 4.0}}}, {"quantity": "the barrier, as the rise from the reactants to the highest of them, the top and the products, in eV", "methods_and_checks": ["Plane-wave PAW DFT. rev-vdW-DF2 made the structures and vibrations, from starts that learned potentials proposed, and r²SCAN+rVV10, optB88-vdW and RPBE are single points on those structures. optB88-vdW is close kin to rev-vdW-DF2, so their agreement shows little, and RPBE has no dispersion, so it binds large fragments too weakly. A star marks what is adsorbed. Each fragment is alone in its cell on a clean face, where a film that grows is crowded and rough. Energies are electronic, with no zero-point energy unless they say so. Against 15 barriers of small molecules on Ru, Rh, Ir and NiAl, derived from measurements (three are those of functionals that match molecular beams, one of them RPBE), the mean absolute error was 0.41 eV (46% of the mean size) in rev-vdW-DF2, 0.50 (55%) in r²SCAN+rVV10, 0.35 (39%) in optB88-vdW and 0.16 (18%) in RPBE. On average rev-vdW-DF2 put the 7 from the gas 0.56 eV (77%) too low, the 5 splittings on the surface 0.29 eV (31%) too low and the 3 recombinations 0.28 eV (22%) too high. In rev-vdW-DF2, 29 differences between them of over 0.2 eV (0.87 on average) were 58% off, and 86% had the right sign. So rev-vdW-DF2 missed our pass mark (0.2 eV and 25%, with differences under 50% off and 85% right in sign). RPBE met it. Trends between faces are barely tested. No measured case had a halogen, a precursor or a large ligand, or was on Mo or a silicide. In all 26 whole reactions that were checked against tabulated enthalpies (of metal halides, carbonyls and RuO₄), all four methods put the way from the gaseous precursor to the film too far uphill, by a mean 1.6 to 1.9 eV a molecule (47% to 57% of the mean size). Their spread doesn't show this error, and how it's shared among the steps is unknown."], "members": [{"member": "Al₃Ta(110)", "rev-vdW-DF2": 1.74, "r²SCAN+rVV10": 1.92, "optB88-vdW": 1.8, "RPBE": 1.95}, {"member": "TaSi₂(10-12)", "rev-vdW-DF2": 1.71, "r²SCAN+rVV10": 1.84, "optB88-vdW": 1.82, "RPBE": 1.92}, {"member": "ε-TaN(10-11)", "rev-vdW-DF2": 0.62, "r²SCAN+rVV10": 0.66, "optB88-vdW": 0.68, "RPBE": 0.75}], "agreement": {"margin": 0.05, "all methods but RPBE": {"on_each_member's_sign": {"agree": 3, "disagree": 0}, "on_each_pair's_order": {"agree": 2, "disagree": 0, "too_close_to_tell": 1}}, "all methods": {"on_each_member's_sign": {"agree": 3, "disagree": 0}, "on_each_pair's_order": {"agree": 2, "disagree": 0, "too_close_to_tell": 1}}, "r²SCAN+rVV10 against rev-vdW-DF2": {"on_each_member's_sign": {"agree": 3, "disagree": 0}, "on_each_pair's_order": {"agree": 2, "disagree": 0, "too_close_to_tell": 1}, "mean_difference": 0.117, "mean_absolute_difference_as_percent_of_the_mean_size": 8.6, "mean_absolute_difference_in_changes_between_members_as_percent_of_their_mean_size": 12.5}, "optB88-vdW against rev-vdW-DF2": {"on_each_member's_sign": {"agree": 3, "disagree": 0}, "on_each_pair's_order": {"agree": 2, "disagree": 0, "too_close_to_tell": 1}, "mean_difference": 0.0767, "mean_absolute_difference_as_percent_of_the_mean_size": 5.7, "mean_absolute_difference_in_changes_between_members_as_percent_of_their_mean_size": 4.5}, "RPBE against rev-vdW-DF2": {"on_each_member's_sign": {"agree": 3, "disagree": 0}, "on_each_pair's_order": {"agree": 2, "disagree": 0, "too_close_to_tell": 1}, "mean_difference": 0.183, "mean_absolute_difference_as_percent_of_the_mean_size": 13.5, "mean_absolute_difference_in_changes_between_members_as_percent_of_their_mean_size": 7.1}}}]}